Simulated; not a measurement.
{"formula": "FeCo2InN", "space_group": "P4/mmm", "property": "band gap", "method": {"name": "HSE06, without phonons or spin–orbit coupling", "program": "dft", "known_error": "In our tests HSE06 left no gap in two magnets that are measured to have one of about 1 eV or more."}, "notes": ["The calculation keeps the crystal's symmetry, so it could miss a gap that needs orbitals or charges to order, or atoms to pair.", "The remaining notes are on the crystal's structure and ground state.", "A non-collinear magnetic order, of which none was calculated, may be lower.", "r²SCAN can give a metal moments that are too large, or that the real one lacks, and can choose the wrong order.", "r²SCAN puts the magnetic metals Cr, Fe and Co too low in energy beside many of their compounds, so this crystal's energy above the hull may be too high."], "values": {"band_gap_eV": 0.0}, "structure": {"cell": {"a": 3.87, "c": 3.811}, "sites": [["Fe", "1a", 0, 0, 0], ["Co", "2e", 0, 0.5, 0.5], ["In", "1c", 0.5, 0.5, 0], ["N", "1b", 0, 0, 0.5]], "relaxed_in": "r²SCAN", "starting_structure": "a calculated one from the Alexandria database"}, "ground_state": {"method": "r²SCAN", "program": "dft", "energy_above_hull_meV_per_atom": 139, "band_gap_eV": 0.0, "magnetic_order": "ferromagnetic"}, "notes_on_the_results": {"notes": ["Neither spin has a gap at the Fermi level in HSE06."]}, "run_times": {"this_property": ["HSE06 single point with band energies, 2 runs (5 atoms, 250 k-points, bands at 8 k-points, spin-polarised): 27 to 37 s each on 16 vCPUs (Intel Xeon).", "PBEsol+U single point, 3 runs (5 atoms, 54 k-points, spin-polarised): 6 to 8 s each on 4 vCPUs (Intel Xeon), summing to 20 s.", "PBEsol+U search for the lowest filling of the orbitals (5 atoms, 54 k-points, spin-polarised, light settings): 15 s on 4 vCPUs (Intel Xeon).", "Together these used 19 vCPU-minutes."]}}